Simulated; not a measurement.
{"formula": "TaMoN", "space_group": "P4/nmm", "property": "dilute substitutional solute", "of": {"solute": "Cr"}, "method": {"name": "r²SCAN supercell, relaxed in a fixed cell and corrected for its strain", "program": "dft", "known_error": "In pure non-magnetic metals, plain r²SCAN missed 22 measured heats of solution by 0.13 eV on average and up to 0.5, 32 changes of volume by 0.6 Å³ and up to 3.8, with transition metals' the worst, and 18 bindings with a vacancy by 0.07 eV and up to 0.2, and all three heats at saturation were 0.3 to 0.7 eV too high; no compound was checked."}, "notes": ["One atom of Cr took the place of one of Ta or Mo or N in a supercell of 60 atoms that repeats every 9.7 Å, and the atoms were relaxed in the fixed cell. Each of three unlike sites was calculated.", "The values leave out spin–orbit coupling."], "values": {"replaces": "Ta", "heat_of_solution_from_its_element_eV": 0.14, "chemical_potential_of_the_replaced_atom_for_that_heat_from_its_element_eV": -1.63, "replaces_at_saturation": "Mo", "heat_of_solution_at_saturation_eV": 0.36, "change_of_volume_Å3_per_solute_atom": -2.5, "solute_moment_μB": 2.2}, "structure": {"origin_choice": 2, "cell": {"a": 3.077, "c": 7.813}, "sites": [["Ta", "2c", 0.25, 0.25, 0.1663], ["Mo", "2c", 0.25, 0.25, 0.597], ["N", "2c", 0.25, 0.25, 0.8768]], "relaxed_in": "r²SCAN", "starting_structure": "a measured one from the Crystallography Open Database"}, "ground_state": {"method": "r²SCAN", "program": "dft", "energy_above_hull_meV_per_atom": 19, "magnetic_order": "none"}, "notes_on_the_results": {"notes": ["Its heat of solution on Ta is 0.14 eV, counted from antiferromagnetic bcc Cr (space group Im-3m). That is for the growth of the host that favours the solute most, with a chemical potential, counted from the element at 0 K, of −1.63 eV for Ta, in equilibrium with elemental Mo, solid TaN from the Materials Project and solid Mo₅N₆ (structure by analogy). The heat would be 0.36 eV on Mo and 6.91 eV on N, in the growth that favours each. So those differences needn't be site preferences. The Cr prefers the site of Ta to that of Mo by 0.22 eV where the host is grown poorest in Ta or Mo, and the site of Mo to that of Ta by 0.82 eV where it is poorest in N. At saturation the heat on Mo is 0.36 eV, with chemical potentials, counted from the elements at 0 K, of 0.00 eV for Cr and 0.00 eV for Mo, in equilibrium with elemental Cr and elemental Mo. The higher the heat at saturation, the less dissolves. r²SCAN puts the magnetic metal Cr too low in energy beside many of its compounds, so a heat that is counted from it may be some tenths of an eV too high, above all where the solute loses its moment.", "With the Cr on Ta, relaxing moves the nearest atoms: 5 N by 0.03 Å inwards on average. The Cr ends 0.16 Å off the site, and as nearest neighbours has 5 N at 2.11 to 2.14 Å. By the cell's stress and the host's bulk modulus, each atom of Cr would shrink the crystal by 2.5 Å³, or 20% of a mean atom's volume. The Cr has a moment of 2.22 μB. A real solute's may fluctuate or be screened, which this calculation can't show, and its size and heat depend on it. The cell has a net moment of 2.34 μB, along the solute's.", "On Mo the Cr would change the volume by −3.7 Å³, has next to no moment, and has 1 N at 2.11 Å. On N it would change the volume by +13.2 Å³, has next to no moment, and has 1 Mo at 2.16 Å and 5 Ta at 2.28 to 2.56 Å.", "No site between the atoms was calculated. Each cell was relaxed again after the Cr had been pushed 0.3 Å off its place, so that no symmetry could hold it. That gained no more than 0.02 eV. A lower form may still have been missed. Zero-point motion and the entropy of vibrations are left out."]}, "run_times": {"this_property": ["Choice of a supercell: 3 s on 16 vCPUs (AMD EPYC).", "r²SCAN single point (6 atoms, 2,000 k-points): 20 s on 4 vCPUs (Intel Xeon 6975P-C).", "r²SCAN single point, 2 runs (6 atoms, 2,000 k-points): 19 to 21 s each on 4 vCPUs (AMD EPYC).", "r²SCAN single point, 6 runs (60 atoms): from 40 s (3×3×3 k-mesh, spin-polarised) to 3.5 min (200 k-points, spin-polarised) on 16 vCPUs (AMD EPYC), summing to 8.6 min.", "r²SCAN relaxation in a fixed cell, 14 runs (60 atoms, 3×3×3 k-mesh): from 24 s (4 steps) to 3.6 min (spin-polarised, 6 steps) on 16 vCPUs (AMD EPYC), summing to 17 min.", "Together these used 7.0 vCPU-hours.", "Its runs, timed or not, include those on the perfect crystal, but not any shared ones behind its elements' energies and its competing phases."]}}